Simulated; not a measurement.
{"formula": "Y3GeOS", "space_group": "P2_1/m", "property": "orbital make-up of the electronic states", "method": {"name": "r²SCAN, with Löwdin's projections of the states", "program": "our DFT code", "known_error": "In our tests on 61 crystals, our DFT code and VASP agreed within 0.05 eV on a centre and 1 point on a share nine times in ten, but another choice of orbitals often changes a share by 10 to 60% of itself, and typically moves a centre by 0.1 eV, or by 0.3 for an early metal's d and 0.7 for a metal's p."}, "notes": ["Our DFT code projects the states on free atoms' orbitals, made orthogonal by Löwdin's method, and our own script averages over energy, so counts and shares are approximate.", "A shell's centre is the mean energy of the middle 80% of its filled states, over all its element's atoms, and its marks are the means around their 10% and 90% points. Its count includes its share of the bonds, so a formally empty shell has one too.", "What a shell has below the lowest energy that is counted, as in the 2s bands of N, O and F, is left out, so its count can be short.", "Energies are from the Fermi level, and states are counted down to −12 eV, or −17 for Ge 4s. A shell may have gaps between its marks, so its centre is a mean and needn't be a level. Weight in a distant band can pull a mark far out, and the centre too.", "Densities of states are of both spins, and are converged to about 5%, except beside narrow peaks and in dips. Those at the Fermi level are averaged over about 0.1 eV, so beside a steep edge they take in its tail.", "The rest of the states lies in shells that aren't named, such as most elements' outer s, or in no orbital, as between the atoms. Most metals' empty p shells aren't projected on, so their neighbours' counts and shares take in part of that weight.", "The d shell of Y is wide enough to take in part of the neighbours' states, so its weight in the filled states and at the Fermi level can be too high."], "values": {"filled_shells": {"Y 4d": {"electrons_per_atom": 1.7, "centre_eV": -3.26, "lower_mark_eV": -6.8, "upper_mark_eV": -0.4}, "Ge 4s": {"electrons_per_atom": 1.4, "centre_eV": -8.35, "lower_mark_eV": -8.7, "upper_mark_eV": -6.9}, "Ge 4p": {"electrons_per_atom": 3.3, "centre_eV": -1.92, "lower_mark_eV": -3.1, "upper_mark_eV": -1.1}, "O 2p": {"electrons_per_atom": 4.9, "centre_eV": -5.53, "lower_mark_eV": -6.3, "upper_mark_eV": -4.3}, "S 3p": {"electrons_per_atom": 4.7, "centre_eV": -4.94, "lower_mark_eV": -5.9, "upper_mark_eV": -4.0}}, "states_at_the_fermi_level_per_eV_per_atom": 0.28, "mean_states_per_eV_per_atom_in_ranges_from_the_fermi_level": {"−1.5 to 0 eV": 0.24, "−0.3 to 0 eV": 0.3, "0 to 0.3 eV": 0.24, "0 to 1.5 eV": 0.43}, "shares_at_the_fermi_level_percent": {"Y 4d": 73, "Ge 4p": 10, "S 3p": 3, "O 2p": 2, "the rest": 12}, "states_at_the_fermi_level_per_eV_per_atom_of_its_element": {"Y 4d": 0.41, "Ge 4s": 0.003, "Ge 4p": 0.16, "O 2p": 0.041, "S 3p": 0.046}}, "structure": {"cell": {"a": 8.164, "b": 3.933, "c": 8.581, "beta": 100.99}, "sites": [["Y", "2e", 0.0928, 0.25, 0.3285], ["Y", "2e", 0.3246, 0.25, 0.9903], ["Y", "2e", 0.5999, 0.25, 0.355], ["Ge", "2e", 0.6685, 0.25, 0.7122], ["O", "2e", 0.5975, 0.25, 0.0932], ["S", "2e", 0.1511, 0.25, 0.6591]], "relaxed_in": "r²SCAN", "starting_structure": "a calculated one from the Alexandria database"}, "ground_state": {"method": "r²SCAN", "program": "our DFT code", "energy_above_hull_meV_per_atom": 87, "magnetic_order": "none"}, "notes_on_the_results": {"notes": ["Within 1.5 eV of the Fermi level the density of states, per eV and atom and averaged over about 0.1 eV, is highest (0.78) at the lower end of that range. Within 1.5 eV of the Fermi level it is lowest (0.12) at −1.10 eV."]}, "run_times": {"this_property": ["Our DFT code, r²SCAN single point with density of states (12 atoms, 225 k-points, 1,088-point k-mesh for the density of states): 71 s on 16 vCPUs (Intel Xeon)."]}}